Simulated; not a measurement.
{"formula": "HfZr2Pd4Sb4", "space_group": "I-42m", "property": "Seebeck coefficient against doping and temperature", "of": {"carriers": "electrons"}, "method": {"name": "Boltzmann equation at a constant relaxation time, on r²SCAN's bands with spin–orbit coupling", "program": "The DFT code and BoltzTraP2 26.3.1", "known_error": "In our tests on 18 doped crystals with gaps under 1 eV in r²SCAN, it missed 76 measured coefficients by 24 μV/K in the median, and nine in ten by under 100."}, "notes": ["BoltzTraP2 interpolated the bands from 188 k-points that symmetry leaves distinct, and misses further points near the edges by about 1 meV.", "In an intermetallic compound of a transition metal, HSE06 can make the gap far too wide.", "Each mass is that of one parabolic band with as many electrons and the same conductivity or Seebeck coefficient. Those are of the electrons alone, and count the undoped crystal's own among them.", "The values without an axis are for grains of all orientations side by side.", "While one sign of carrier conducts, the coefficient depends on how the relaxation time changes with energy, and not on its length. The second set of values has scattering in proportion to the density of states, which in doped crystals missed measurements by more, nearly always falling short, and sometimes had the wrong sign.", "Doping only moves the Fermi level in the static crystal's bands, which is crude at 10²¹ per cm³. Phonon drag and polarons are left out, and whether the crystal can be so doped or so heated isn't calculated."], "caution": "Some of these results are doubtful; see the notes after them.", "structure": {"cell": {"a": 6.337, "c": 12.507}, "sites": [["Hf", "2a", 0, 0, 0], ["Zr", "4d", 0, 0.5, 0.25], ["Pd", "8i", 0.2389, 0.2389, 0.128], ["Sb", "4c", 0, 0.5, 0], ["Sb", "4e", 0, 0, 0.2605]], "relaxed_in": "r²SCAN", "starting_structure": "a calculated one from the Open Quantum Materials Database"}, "values": {"net_doping_per_cm3": [1e+18, 1e+19, 1e+20, 1e+21], "seebeck_coefficient_microvolt_per_K": {"300 K": [-390, -216, -138, -56], "600 K": [-570, -399, -238, -103], "900 K": [-145, -421, -302, -138]}, "seebeck_coefficient_with_scattering_by_density_of_states_microvolt_per_K": {"300 K": [-299, -112, -6, -34], "600 K": [-425, -236, -84, -55], "900 K": [-287, -309, -157, -70]}, "seebeck_coefficient_by_axis_microvolt_per_K": {"a": {"300 K": [-374, -195, -119, -59], "600 K": [-545, -377, -226, -108], "900 K": [-85, -402, -299, -146]}, "c": {"300 K": [-455, -283, -170, -53], "600 K": [-620, -440, -257, -96], "900 K": [-261, -452, -306, -126]}}, "conductivity_over_relaxation_time_1e18_per_ohm_m_s": {"300 K": [0.064, 0.58, 4.0, 36], "600 K": [0.045, 0.43, 3.9, 35], "900 K": [0.2, 0.43, 3.7, 34]}, "conductivity_over_relaxation_time_by_axis_1e18_per_ohm_m_s": {"a": {"300 K": [0.076, 0.67, 3.8, 31], "600 K": [0.044, 0.42, 3.5, 31], "900 K": [0.19, 0.39, 3.3, 30]}, "c": {"300 K": [0.039, 0.4, 4.5, 47], "600 K": [0.046, 0.45, 4.6, 45], "900 K": [0.2, 0.49, 4.4, 41]}}, "undoped_seebeck_coefficient_microvolt_per_K": {"600 K": -56, "900 K": -56}, "undoped_seebeck_coefficient_with_scattering_by_density_of_states_microvolt_per_K": {"600 K": -414, "900 K": -256}, "undoped_seebeck_coefficient_by_axis_microvolt_per_K": {"a": {"600 K": 7, "900 K": 6}, "c": {"600 K": -200, "900 K": -182}}, "undoped_conductivity_over_relaxation_time_1e18_per_ohm_m_s": {"600 K": 0.0099, "900 K": 0.19}, "undoped_conductivity_over_relaxation_time_by_axis_1e18_per_ohm_m_s": {"a": {"600 K": 0.01, "900 K": 0.19}, "c": {"600 K": 0.009, "900 K": 0.19}}, "undoped_carriers_of_each_sign_per_cm3": {"600 K": 1.3e+17, "900 K": 2.8e+18}, "fermi_level_above_the_conduction_band_bottom_eV": {"300 K": [-0.05, 0.02, 0.11, 0.29], "600 K": [-0.19, -0.07, 0.07, 0.27], "900 K": [-0.27, -0.18, 0.0, 0.25]}, "conductivity_mass_in_electron_masses": {"300 K": [0.44, 0.49, 0.7, 0.78], "600 K": [0.65, 0.66, 0.72, 0.8], "900 K": [0.74, 0.75, 0.77, 0.84]}, "seebeck_mass_in_electron_masses": {"300 K": [0.45, 0.51, 1.2, 1.9], "600 K": [1.1, 1.1, 1.4, 1.9], "900 K": [1.5, 1.5, 1.6, 1.8]}, "highest_power_factor_over_relaxation_time_1e10_W_per_m_K2_s": {"300 K": 13, "600 K": 38, "900 K": 64}, "doping_at_that_power_factor_per_cm3": {"300 K": 5e+20, "600 K": 7e+20, "900 K": 9e+20}, "seebeck_coefficient_at_that_power_factor_microvolt_per_K": {"300 K": -82, "600 K": -120, "900 K": -143}, "with_a_coefficient_of_at_least_100_microvolt_per_K": {"highest_power_factor_over_relaxation_time_1e10_W_per_m_K2_s": {"300 K": 12}, "doping_at_that_power_factor_per_cm3": {"300 K": 3e+20}, "seebeck_coefficient_at_that_power_factor_microvolt_per_K": {"300 K": -101}}, "gap_of_these_bands_eV": 0.65}, "ground_state": {"method": "r²SCAN", "program": "dft", "energy_above_hull_meV_per_atom": 0, "magnetic_order": "none"}, "notes_on_the_results": {"notes": ["The undoped crystal's own electrons and holes change the coefficient by 10 μV/K or more up to 10¹⁸ per cm³ at 600 K and up to 10¹⁹ at 900 K, and the second set's often at heavier doping and lower temperature too. Those values hang on the gap, and on giving electrons and holes the same relaxation time. HSE06 gives these bands a gap of 0.77 eV.", "The bands have a gap of 0.65 eV, against a gap of 0.68 eV without spin–orbit coupling.", "Within 0.3 eV of their bottom, the conduction bands have minima at the zone-boundary point k = (0, 0, 1) (one valley), at the zone-boundary point k = (0, 0, 1) (one valley, 0.10 eV higher) and at the zone-boundary point k = (0, 0, 1) (one valley, 0.17 eV higher). Here k is in the reciprocal axes of the conventional cell. Valleys with a barrier of under 15 meV between them count as one.", "The undoped values hang on the gap, and the coefficient above all on the assumption that electrons and holes have the same relaxation time. At 300 K the gap is too wide for the sums to give them.", "The highest power factor is sought among the dopings of 10¹⁷ to 10²¹ per cm³ that give the coefficient the carriers' own sign, and leave the Fermi level within 0.5 eV of the gap. At 300 K its coefficient is under 100 μV/K in size, so the carriers' own conduction of heat would leave a poor thermoelectric.", "The remaining notes are on the crystal's structure and ground state.", "Without spin–orbit coupling, a narrow gap in r²SCAN of a compound of Sb, Te, Hg or Tl can be too wide as well as too narrow."]}, "run_times": {"this_property": ["r²SCAN+SOC single point with band energies, 3 runs (11 atoms, 75 k-points): from 25 s (bands at 20 k-points) to 78 s (bands at 107 k-points) on 16 vCPUs (AMD EPYC), summing to 2.9 min.", "BoltzTraP2, band interpolation and Boltzmann transport (11 atoms, 22 bands, 188 irreducible k-points): 8 s on 4 vCPUs (AMD EPYC).", "BoltzTraP2, band interpolation and search for valleys (11 atoms, 22 bands, 188 irreducible k-points): 2 s on 4 vCPUs (AMD EPYC).", "Together these used 48 vCPU-minutes."]}}